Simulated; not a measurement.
{"formula": "Ca5Zn4In", "space_group": "P4/mmm", "property": "plasma frequency and Fermi velocity", "method": {"name": "r²SCAN", "program": "The DFT code and BoltzTraP2 26.3.1", "known_error": "In our tests on 28 metals, its plasma frequencies missed the measured ones by 13% in the median and were mostly too high, most of all in the magnets Fe and FeSn, at 1.7 and 2.6 times the measured."}, "notes": ["BoltzTraP2 interpolated the bands from 240 irreducible k-points. The sums over the Fermi surface are at 300 K, without spin–orbit coupling. The plasma frequency is Drude's, unscreened. All electrons are taken to have one mean free path λ, which isn't calculated. Correlations that make electrons heavier are left out."], "values": {"plasma_frequency_eV": 5.66, "rms_fermi_velocity_1e5_m_per_s": 7.36, "resistivity_times_mean_free_path_1e-16_ohm_m2": 12.2, "lowest_plasma_frequency_eV": 5.24, "highest_plasma_frequency_eV": 5.86, "resistivity_times_mean_free_path_along_best_axis_1e-16_ohm_m2": 11.3, "resistivity_times_mean_free_path_along_worst_axis_1e-16_ohm_m2": 14.7}, "structure": {"cell": {"a": 3.668, "c": 18.703}, "sites": [["Ca", "1a", 0, 0, 0], ["Ca", "2g", 0, 0, 0.1947], ["Ca", "2g", 0, 0, 0.3889], ["Zn", "2h", 0.5, 0.5, 0.0962], ["Zn", "2h", 0.5, 0.5, 0.2918], ["In", "1d", 0.5, 0.5, 0.5]], "relaxed_in": "r²SCAN", "starting_structure": "a calculated one from the Alexandria database"}, "ground_state": {"method": "r²SCAN", "program": "dft", "energy_above_hull_meV_per_atom": 46, "magnetic_order": "none"}, "notes_on_the_results": {"notes": ["The plasma frequency is 5.86 eV in the ab plane and 5.24 along c, with a root mean square of 5.66. On their own k-mesh, these sums have 0.57 states per eV and atom at the Fermi level.", "The resistivity times λ is 11.3 × 10⁻¹⁶ Ω m² in the ab plane and 14.7 along c, with a harmonic mean of 12.2."]}, "run_times": {"this_property": ["r²SCAN single point with band energies (10 atoms, 256 k-points, bands at 45 k-points): 22 s on 4 vCPUs (AMD EPYC).", "r²SCAN single point with band energies, 4 runs (10 atoms, 256 k-points): from 12 s (bands at 108 k-points) to 16 s (bands at 320 k-points) on 16 vCPUs (AMD EPYC), summing to 56 s.", "BoltzTraP2, band interpolation and Boltzmann transport, 3 runs (10 atoms, 10 bands): from 12 s (45 irreducible k-points) to 15 s (108 irreducible k-points) on 4 vCPUs (AMD EPYC), summing to 41 s.", "Together these used 19 vCPU-minutes."]}}